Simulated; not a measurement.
{"formula": "BaRuRhAs2", "space_group": "I-4m2", "property": "plasma frequency and Fermi velocity", "method": {"name": "r²SCAN", "program": "The DFT code and BoltzTraP2 26.3.1", "known_error": "In our tests on 28 metals, its plasma frequencies missed the measured ones by 13% in the median and were mostly too high, most of all in the magnets Fe and FeSn, at 1.7 and 2.6 times the measured."}, "notes": ["BoltzTraP2 interpolated the bands from 180 irreducible k-points. The sums over the Fermi surface are at 300 K, without spin–orbit coupling. The plasma frequency is Drude's, unscreened. All electrons are taken to have one mean free path λ, which isn't calculated. Correlations that make electrons heavier are left out."], "structure": {"cell": {"a": 4.1, "c": 12.796}, "sites": [["Ba", "2a", 0, 0, 0], ["Ru", "2c", 0, 0.5, 0.25], ["Rh", "2d", 0, 0.5, 0.75], ["As", "4e", 0, 0, 0.3516]], "relaxed_in": "r²SCAN", "starting_structure": "a calculated one from the Open Quantum Materials Database"}, "values": {"plasma_frequency_eV": 3.36, "rms_fermi_velocity_1e5_m_per_s": 4.64, "resistivity_times_mean_free_path_1e-16_ohm_m2": 22.2, "lowest_plasma_frequency_eV": 2.42, "highest_plasma_frequency_eV": 3.75, "resistivity_times_mean_free_path_along_best_axis_1e-16_ohm_m2": 18.1, "resistivity_times_mean_free_path_along_worst_axis_1e-16_ohm_m2": 40.1}, "ground_state": {"method": "r²SCAN", "program": "dft", "energy_above_hull_meV_per_atom": 0, "magnetic_order": "none"}, "notes_on_the_results": {"notes": ["The plasma frequency is 3.75 eV in the ab plane and 2.42 along c, with a root mean square of 3.36. On their own k-mesh, these sums have 0.43 states per eV and atom at the Fermi level.", "The resistivity times λ is 18.1 × 10⁻¹⁶ Ω m² in the ab plane and 40.1 along c, with a harmonic mean of 22.2."]}, "run_times": {"this_property": ["r²SCAN single point with band energies, 3 runs (5 atoms, 400 k-points): from 18 s (bands at 87 k-points) to 30 s (bands at 320 k-points) on 4 vCPUs (AMD EPYC), summing to 75 s.", "BoltzTraP2, band interpolation and Boltzmann transport, 2 runs (5 atoms, 4 bands): 7 s (87 irreducible k-points) and 8 s (180 irreducible k-points) on 4 vCPUs (AMD EPYC).", "Together these used 6.0 vCPU-minutes."]}}